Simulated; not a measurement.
{"material": "GaN with P on 4.17% of the anion sites, stress-free", "series": ["Wurtzites with 2 P on anion sites, in a cell of 48 formula units, stress-free: the host changes", "GaN with n P on anion sites, in a cell of 48 formula units, stress-free: the number n changes"], "method": "Plane-wave PAW DFT in our DFT code, with static nuclei, in a neutral periodic cell of 48 formula units, Ga48P2N46. Structures were searched with the learned potential PET-MAD, which also proposed the steps, and relaxed on r²SCAN+rVV10's forces at the k-point (¼, ¼, ¼). Values in r²SCAN, PBEsol and LDA are each relaxed again in that functional, on its own lattice, and HSE06's are single points on the r²SCAN+rVV10 structures. Energies, gaps and charges are taken on four k-points that include Γ, after a search for lower electronic states, which also tries spin in the main method, and in the others if the gap is narrow. A gap is between the last filled and the first empty level there, a defect's included. The smooth cutoff is centred at 570 eV, or 510 eV in HSE06. The cell's size and c/a are free, and it keeps its hexagonal shape. Coordinations are Hoppe's effective ones, with their weighted bond lengths. The dopants' and vacancies' sites aren't searched again in the reversed state, so it can differ in energy. Uniform reversal is a climbing elastic band on which the columns of atoms along c are held in step. The atoms are otherwise free. A barrier is its top over the starting state. That top wasn't tested for a second unstable direction, so a lower way may lie beside it. The polarisation is half the charge that a reversal moves along c, by Berry phases. Those phases, and the images' and the reversed state's energies, are at (¼, ¼, ¼). The steepest slope is the field along c at which the band's own path would run downhill throughout. Nothing is relaxed in a field, so it only estimates the intrinsic coercive field. Real films switch by nuclei and moving walls, at lower fields. The free path holds no atoms, and its barrier depends on the cell's size. It was searched with PET-MAD, on which its way between the saddles rests. The other methods have only the saddle that is highest in the main one.", "known_errors": ["The checks against measurements give mean differences, for r²SCAN+rVV10 unless another method is named. Our marks were set beforehand. A value's is in brackets, and changes between compositions or stresses have to be within 50% of their size, with 80% going the right way.", "The polarisation, against the remanent one of AlScN, AlBN, AlYN, AlGdN, GaScN and ZnMgO films: 7% off on 15 values (mark 10%); the changes are 37% off; 6 of 6 go the right way. This met our marks.", "The steepest slope of a uniform reversal's energy against its polarisation, in stress-free cells, against alloy films' coercive fields: 4.0 times as large on 9 values (mark 50%). This missed our marks. In clamped AlScN it's 6 times. Films switch by nuclei and moving walls.", "That slope's relative changes, against those of coercive fields: the changes are 39% off; 12 of 14 go the right way. This met our marks.", "Barriers have no measured values. Other dopants weren't checked, nor the effects of vacancies.", "VASP's r²SCAN+rVV10 differs by 1% on 6 barriers (of 228 meV per formula unit on average).", "In undoped crystals, on 24 barriers (of 409 meV per formula unit on average), the differences from the RPA are 3% for r²SCAN+rVV10, 4% for r²SCAN, 8% for PBEsol, 4% for LDA and 2% for HSE06.", "The free path is searched twice, the second time harder, and the lower sound one is kept. ", "Our DFT code warns that the Berry phases' mesh is coarse, but 2×2×4 k-points changed 7 polarisations by 0.2% at most.", "Another quasi-random arrangement of the dopants changed 12 uniform barriers by 4% on average, and 19 meV per formula unit at most."], "starting_state": {"r²SCAN+rVV10": {"a_A": 3.204, "c_A": 5.22, "c_over_a": 1.629, "mean_u": 0.3767, "least_and_most_buckling_of_a_column_A": [0.36, 0.69], "volume_per_cation_site_A3": 23.2, "by_element": {"Ga": {"coordination": 3.9, "bond_A": 1.955, "bader_charge_e": 1.64}, "N": {"coordination": 4.0, "bond_A": 1.951, "bader_charge_e": -1.66}, "P": {"coordination": 4.0, "bond_A": 2.232, "bader_charge_e": -1.14}}}, "gap_eV": {"r²SCAN+rVV10": 2.02, "HSE06": 2.84}}, "uniform_reversal": {"by the layered hexagonal structure": {"motion": "Each buckled layer flattens, and buckles the other way.", "barrier_meV_per_formula_unit": {"r²SCAN+rVV10": 510.5, "r²SCAN": 513.6, "PBEsol": 485.6, "LDA": 505.2, "HSE06": 509.4}, "polarisation_uC_per_cm2": {"r²SCAN+rVV10": 131.7, "r²SCAN": 131.0, "PBEsol": 131.3, "LDA": 134.0}, "steepest_slope_as_a_field_there_and_back_MV_per_cm": {"r²SCAN+rVV10": [38.9, 38.8], "r²SCAN": [38.0, 38.0], "PBEsol": [37.7, 37.8], "LDA": [39.9, 39.8]}, "reversed_state's_energy_meV_per_formula_unit": {"r²SCAN+rVV10": 0.0, "r²SCAN": 0.0, "PBEsol": 0.0, "LDA": 0.0}, "r²SCAN+rVV10": {"anions'_mean_travel_against_the_cations_A": 1.287, "effective_charge_of_an_anion_over_that_travel_e": -2.96, "images": {"charge_switched_uC_per_cm2": [0.0, 6.2, 17.6, 36.5, 62.5, 94.8, 131.7, 168.6, 201.0, 226.9, 245.9, 257.2, 263.3], "energy_meV_per_formula_unit": [0.0, 24.1, 88.2, 188.5, 324.6, 455.2, 511.2, 455.1, 324.0, 188.1, 87.5, 23.8, 0.0], "largest_force_left_eV_per_A": 0.03}}, "top": {"r²SCAN+rVV10": {"a_A": 3.32, "c_A": 4.82, "c_over_a": 1.452, "mean_u": 0.5, "least_and_most_buckling_of_a_column_A": [0.0, 0.0], "volume_per_cation_site_A3": 23.0, "by_element": {"Ga": {"coordination": 3.2, "bond_A": 1.928, "bader_charge_e": 1.67}, "N": {"coordination": 3.3, "bond_A": 1.922, "bader_charge_e": -1.69}, "P": {"coordination": 4.7, "bond_A": 2.251, "bader_charge_e": -1.16}}}, "gap_eV": {"r²SCAN+rVV10": 1.68, "HSE06": 2.48}}}}, "lowest_free_path_found": {"search": "PET-MAD relaxed 10 paths, towards 1 reversed state. The one that was kept, by its r²SCAN+rVV10 top, began as the route by the layered hexagonal structure, taken by single columns. It has 21 high summits in PET-MAD, of which r²SCAN+rVV10 refined 1.", "barrier_meV_per_formula_unit": {"r²SCAN+rVV10": 118.0, "r²SCAN": 113.5, "PBEsol": 111.3, "LDA": 117.8, "HSE06": 111.4}, "r²SCAN+rVV10": {"barrier_eV_per_cell": 5.66, "barrier_over_the_lowest_uniform_one": 0.23, "columns_at_the_top": {"under a fifth of the way": 4, "on their way": 2, "over four fifths of the way": 18}}, "top": {"r²SCAN+rVV10": {"a_A": 3.225, "c_A": 5.247, "c_over_a": 1.627, "mean_u": 0.5725, "least_and_most_buckling_of_a_column_A": [-0.67, 0.66], "volume_per_cation_site_A3": 23.62, "by_element": {"Ga": {"coordination": 3.9, "bond_A": 1.951, "bader_charge_e": 1.64}, "N": {"coordination": 3.9, "bond_A": 1.948, "bader_charge_e": -1.66}, "P": {"coordination": 3.8, "bond_A": 2.228, "bader_charge_e": -1.17}}}, "gap_eV": {"r²SCAN+rVV10": 1.73, "HSE06": 2.5}}}, "changes": {"from": "GaN, stress-free", "the barrier to uniform reversal by the layered hexagonal structure, in meV per formula unit": {"r²SCAN+rVV10": 20.3, "r²SCAN": 18.2, "PBEsol": 17.5, "LDA": 18.2, "HSE06": 19.7, "methods_agree_on_the_sign": "yes"}, "the barrier on the lowest free path found, in meV per formula unit": {"r²SCAN+rVV10": -8.2, "r²SCAN": -6.5, "PBEsol": -7.2, "LDA": -8.8, "HSE06": -5.0, "methods_agree_on_the_sign": "yes"}, "the polarisation that reverses by the layered hexagonal structure, in μC/cm²": {"r²SCAN+rVV10": -2.5, "r²SCAN": -2.5, "PBEsol": -2.4, "LDA": -2.6, "methods_agree_on_the_sign": "yes"}}, "r²SCAN+rVV10_structure_at_the_top_by_the_layered_hexagonal_structure": {"cell_A": [[9.959, 0.0, 0.0], [0.0, 11.5, 0.0], [0.0, 0.0, 9.64]], "fractional_positions": {"Ga": "0.0010 0.0000 0.9691; 0.1667 0.2481 0.9692; 0.9995 0.1670 0.2192; 0.1666 0.4129 0.2192; 0.0010 0.0000 0.4691; 0.1667 0.2481 0.4692; 0.9995 0.1670 0.7192; 0.1666 0.4129 0.7192; 0.0023 0.4993 0.9692; 0.1667 0.7505 0.9692; 0.0047 0.6627 0.2192; 0.1666 0.9165 0.2192; 0.0023 0.4993 0.4692; 0.1667 0.7505 0.4692; 0.0047 0.6627 0.7192; 0.1666 0.9165 0.7192; 0.3324 0.0000 0.9692; 0.4985 0.2535 0.9692; 0.3337 0.1670 0.2192; 0.4973 0.4227 0.2192; 0.3324 0.0000 0.4692; 0.4985 0.2535 0.4692; 0.3337 0.1670 0.7192; 0.4973 0.4227 0.7192; 0.3311 0.4994 0.9692; 0.4981 0.7469 0.9692; 0.3285 0.6629 0.2192; 0.4777 0.9036 0.2193; 0.3311 0.4994 0.4692; 0.4981 0.7469 0.4692; 0.3285 0.6629 0.7192; 0.4777 0.9036 0.7193; 0.6667 0.0002 0.9692; 0.8349 0.2535 0.9691; 0.6666 0.1928 0.2191; 0.8359 0.4226 0.2192; 0.6667 0.0002 0.4692; 0.8349 0.2535 0.4691; 0.6666 0.1928 0.7191; 0.8359 0.4226 0.7192; 0.6667 0.5009 0.9692; 0.8353 0.7469 0.9692; 0.6666 0.6664 0.2192; 0.8556 0.9036 0.2191; 0.6667 0.5009 0.4692; 0.8353 0.7469 0.4692; 0.6666 0.6664 0.7192; 0.8556 0.9036 0.7191", "N": "0.0060 0.0014 0.2191; 0.1667 0.2478 0.2192; 0.9991 0.1666 0.4692; 0.1667 0.4141 0.4692; 0.0060 0.0014 0.7191; 0.1667 0.2478 0.7192; 0.9991 0.1666 0.9692; 0.1667 0.4141 0.9692; 0.0041 0.4989 0.2192; 0.1666 0.7507 0.2192; 0.0025 0.6650 0.4692; 0.1666 0.9164 0.4692; 0.0041 0.4989 0.7192; 0.1666 0.7507 0.7192; 0.0025 0.6650 0.9692; 0.1666 0.9164 0.9692; 0.3273 0.0014 0.2192; 0.4938 0.2584 0.2192; 0.3342 0.1665 0.4692; 0.4991 0.4199 0.4692; 0.3273 0.0014 0.7192; 0.4938 0.2584 0.7192; 0.3342 0.1665 0.9692; 0.4991 0.4199 0.9692; 0.3292 0.4990 0.2192; 0.4955 0.7410 0.2192; 0.3308 0.6650 0.4692; 0.4939 0.9122 0.4693; 0.3292 0.4990 0.7192; 0.4955 0.7410 0.7192; 0.3308 0.6650 0.9692; 0.4939 0.9122 0.9693; 0.8394 0.2584 0.2192; 0.6666 0.1748 0.4691; 0.8342 0.4199 0.4692; 0.8394 0.2584 0.7192; 0.6666 0.1748 0.9691; 0.8342 0.4199 0.9692; 0.6667 0.5007 0.2192; 0.8378 0.7410 0.2192; 0.6667 0.6672 0.4692; 0.8395 0.9122 0.4691; 0.6667 0.5007 0.7192; 0.8378 0.7410 0.7192; 0.6667 0.6672 0.9692; 0.8395 0.9122 0.9691", "P": "0.6667 0.0014 0.2192; 0.6667 0.0014 0.7192"}}, "run_times": ["one route's r²SCAN+rVV10 relaxations and elastic bands in our DFT code, with starts and steps from PET-MAD (96 atoms): 769 s on 8 vCPUs (AMD EPYC 9755).", "a search for paths with PET-MAD, and its r²SCAN+rVV10 saddles in our DFT code, 2 runs (96 atoms): 2,623 to 7,082 s each on 16 vCPUs (AMD EPYC 9755).", "r²SCAN+rVV10 single points in our DFT code, with a search for lower electronic states and Bader charges (96 atoms): 797 s on 8 vCPUs (AMD EPYC 9755).", "the phases, bands and saddle relaxed again in r²SCAN, in our DFT code, with steps from PET-MAD (96 atoms): 859 s on 8 vCPUs (AMD EPYC 9755).", "r²SCAN single points in our DFT code, with a search for lower electronic states (96 atoms): 157 s on 8 vCPUs (AMD EPYC 9755).", "the phases, bands and saddle relaxed again in PBEsol, in our DFT code, with steps from PET-MAD (96 atoms): 564 s on 8 vCPUs (AMD EPYC 9755).", "PBEsol single points in our DFT code, with a search for lower electronic states (96 atoms): 86 s on 8 vCPUs (AMD EPYC 9755).", "the phases, bands and saddle relaxed again in LDA, in our DFT code, with steps from PET-MAD (96 atoms): 368 s on 8 vCPUs (AMD EPYC 9755).", "LDA single points in our DFT code, with a search for lower electronic states (96 atoms): 84 s on 8 vCPUs (AMD EPYC 9755).", "HSE06 single points in our DFT code, with a search for lower electronic states (96 atoms): 43 s on one H100.", "r²SCAN+rVV10 single points in our DFT code, with a search for lower electronic states and Berry phases (96 atoms): 208 s on 8 vCPUs (AMD EPYC 9755).", "r²SCAN single points in our DFT code, with a search for lower electronic states and Berry phases (96 atoms): 189 s on 8 vCPUs (AMD EPYC 9755).", "PBEsol single points in our DFT code, with a search for lower electronic states and Berry phases (96 atoms): 166 s on 8 vCPUs (AMD EPYC 9755).", "LDA single points in our DFT code, with a search for lower electronic states and Berry phases (96 atoms): 127 s on 8 vCPUs (AMD EPYC 9755)."]}